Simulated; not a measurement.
{"formula": "Rh4Pt5Cu", "space_group": "P4/mmm", "property": "magnetic ground state among collinear orders", "method": {"name": "r²SCAN", "program": "dft", "known_error": "On metals with no moment on V to Ni or in an f shell in our tests, it told rightly whether a magnet has a net moment or is an antiferromagnet in 4 of 7, gave moments to 7 of 18 that have no magnetic order, and made weak magnets' moments several times too large. Its competing phases and elements may have used any of our builds. Put on one zero, their energies agreed within 0.13 meV per atom in nine of ten, but about one magnetic run in fifty ended in another state."}, "notes": ["The moments are spins alone, and a site's is that within a sphere whose radius is about 0.4 of its atom's shortest bond.", "A label such as Rh1 counts that element's sites, in the structure's order.", "The values with spin–orbit coupling rest on a further run, with no atom moved and the spins started along c. All the others leave it out.", "The polarisation is averaged over about 0.1 eV.", "The magnetic orders were compared without spin–orbit coupling, which is strong on Rh, and can change which is lowest.", "r²SCAN can give a metal moments that are too large, or that the real one lacks, and can choose the wrong order."], "caution": "Some of these results are doubtful; see the notes after them.", "values": {"magnetic_order": "ferrimagnetic", "kind_of_order_is_decided_in_this_method": false, "net_moment_μB_per_formula_unit": 0.47, "magnetisation_T": 0.038, "site_moments_μB": {"Rh1": -0.59, "Rh2": 0.7, "Pt1": -0.38, "Pt2": 0.05, "Pt3": 0.25, "Cu": 0.06}, "spin_polarisation_at_fermi_level_percent": 3, "with_spin_orbit": {"sizes_of_spin_moments_μB": {"Rh": {"from": 0.19, "to": 0.54}, "Pt": 0.14}, "net_spin_moment_μB_per_formula_unit": 1.15}, "without_it_on_the_same_k_points": {"sizes_of_spin_moments_μB": {"Rh": {"from": 0.47, "to": 0.7}, "Pt": {"from": 0.08, "to": 0.32}}, "net_spin_moment_μB_per_formula_unit": 0.81}, "list_of_orders": [{"order": "the ground state's order (spins opposed in none of the Pt3–Pt3 pairs at 3.62 Å, all of the Rh1–Rh2 pairs at 3.86 Å and none of the Rh1–Rh1 pairs at 3.92 Å)", "energy_meV_per_magnetic_atom": 0}, {"order": "spins opposed in all of the Pt3–Pt3 pairs at 3.62 Å, all of the Rh1–Rh2 pairs at 3.86 Å and none of the Rh1–Rh1 pairs at 3.92 Å", "energy_meV_per_magnetic_atom": 1.2}, {"order": "spins opposed in all of the Pt3–Pt3 pairs at 3.62 Å, all of the Rh1–Rh2 pairs at 3.86 Å and all of the Rh1–Rh1 pairs at 3.92 Å (0.2 μB on only 2/3 of the Pt)", "energy_meV_per_magnetic_atom": 1.4}]}, "structure": {"cell": {"a": 2.739, "c": 19.146}, "sites": [["Rh", "2g", 0, 0, 0.1023], ["Rh", "2g", 0, 0, 0.3041], ["Pt", "1c", 0.5, 0.5, 0], ["Pt", "2h", 0.5, 0.5, 0.2033], ["Pt", "2h", 0.5, 0.5, 0.4055], ["Cu", "1b", 0, 0, 0.5]], "relaxed_in": "r²SCAN", "starting_structure": "a calculated one from the Alexandria database"}, "ground_state": {"method": "r²SCAN", "program": "dft", "energy_above_hull_meV_per_atom": 22}, "notes_on_the_results": {"notes": ["By their coarse meshes of k-points, the list's energies can be several meV off.", "The magnetic order is undecided, since the lowest states are too close to rank with confidence. One of them has opposed spins and no net moment, and the values are for another. Spins are parallel out to 2.75 Å, and opposed in all of the Rh1–Rh2 pairs at 3.86 Å and in none of the Pt1–Pt1 pairs at 3.87 Å. That leaves out the Pt atoms with smaller moments.", "This is the lowest state found from 55 collinear starts. The list's distances and energies, per magnetic atom, are from rougher runs with fewer k-points, on the structure relaxed from parallel spins. Some spins of a parallel start turned over by themselves, so there is no relaxed parallel state to compare with. The list leaves out further states, from +2.9 up. The atoms that count as magnetic here are all of the Rh and 1/5 of the Pt."]}}